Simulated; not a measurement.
{"formula": "MgInVO4", "space_group": "C2/m", "property": "effective masses", "method": {"name": "r²SCAN+U without spin–orbit coupling or phonons, as the bare bands' conductivity masses, averaged over each edge's carriers at 300 K", "program": "The DFT code and BoltzTraP2 26.3.1"}, "notes": ["A carrier's mass is the harmonic mean over directions.", "The distance to the next band is the least at one k-point, among the states within 0.1 eV of the edge.", "Spin–orbit coupling on its heavy atoms can change the masses markedly.", "The moments are held in their order, which a real crystal may have lost at 300 K. Another order, even of nearly the same energy, can halve or double a heavy mass.", "Values are capped at 50 mₑ. A heavier mass is only rough, and the interpolation's noise can make it far too light.", "These masses can depend strongly on the U, and with the same U two codes differed by a quarter in one of our tests. Real carriers in such a crystal may hop as small polarons, which are left out.", "The remaining notes are on the crystal's structure and ground state.", "In our tests on oxides, the gap in r²SCAN with a U missed measured ones by 0.5 eV on average, and was about as often too wide as too narrow.", "r²SCAN+U can choose the wrong magnetic order, or give one to a crystal that really has none.", "With a U, an order of the d orbitals can distort a crystal far more than it really does."], "caution": "Some of these results are doubtful; see the notes after them.", "values": {"electron_mass_mₑ": 6.8, "electron_masses_by_direction_mₑ": {"along a": 4.4, "along b": 4.7, "normal to the ab plane": "over 50"}, "electron_density_of_states_mass_mₑ": 5.8, "effective_density_of_conduction_states_at_300_K_per_cm3": 3.5e+20, "distance_to_the_next_conduction_band_of_its_spin_eV": 0.26, "hole_mass_mₑ": 27, "hole_masses_by_direction_mₑ": {"along b": 13, "at 3° from a": 35, "at 3° from the normal to the ab plane": "over 50"}, "hole_density_of_states_mass_mₑ": 19, "effective_density_of_valence_states_at_300_K_per_cm3": 2.1e+21, "distance_to_the_next_valence_band_of_its_spin_eV": 0.01}, "structure": {"cell": {"a": 10.76, "b": 6.043, "c": 6.203, "beta": 125.11}, "sites": [["Mg", "4i", 0.3774, 0, 0.6275], ["In", "2a", 0, 0, 0], ["In", "2c", 0, 0, 0.5], ["V", "4e", 0.25, 0.25, 0], ["O", "4i", 0.2477, 0, 0.7711], ["O", "4i", 0.2498, 0, 0.2227], ["O", "8j", 0.0157, 0.2433, 0.7664]], "relaxed_in": "r²SCAN+U (U = 1 eV on V)", "starting_structure": "a calculated one from the Alexandria database"}, "ground_state": {"method": "r²SCAN+U", "program": "dft", "energy_above_hull_meV_per_atom": 62, "magnetic_order": "antiferromagnetic"}, "notes_on_the_results": {"notes": ["Electrons: 4.42 mₑ along a, 4.69 along b and 310 normal to the ab plane, with a harmonic mean of 6.78. Their density-of-states mass, with all bands and valleys, is 5.77 mₑ. At the edge's own wavevector, the next band of its spin lies 0.44 eV higher. Among the states within 0.1 eV of the edge, that vertical distance falls to about 0.26 eV.", "Holes: 12.9 mₑ along b, 34.6 at 3° from a and 180 at 3° from the normal to the ab plane, with a harmonic mean of 26.7. Their density-of-states mass, with all bands and valleys, is 19.4 mₑ. At the edge's own wavevector, the next band of its spin lies 0.08 eV lower. Among the states within 0.1 eV of the edge, that vertical distance falls to about 0.01 eV.", "The gap of these bands, 1.48 eV, is well under HSE06's, 2.99, but HSE06 can overstate the gaps of such compounds, so either may be the nearer.", "The magnetic cell is twice as large as the crystal's primitive cell. That folds the bands, so the next band can be the same one, brought from another wavevector.", "The remaining notes are on the crystal's structure and ground state.", "The crystal's structure is within 0.1 Å of space group Imma.", "The crystal's relaxation began in space group Imma with 14 atoms in the primitive cell, and didn't keep that symmetry."], "on_the_method": {"known_error": "We have no test on magnets or on bands as narrow as its electrons' and holes', whose masses depend strongly on the functional and the U, and whose real carriers often hop as small polarons."}}, "run_times": {"this_property": ["r²SCAN+U single point with band energies, 4 runs (28 atoms, 108 k-points, spin-polarised): from 35 s (bands at 57 k-points) to 2.5 min (bands at 320 k-points) on 16 vCPUs (Intel Xeon), summing to 6.5 min.", "BoltzTraP2, band interpolation and Boltzmann transport (28 atoms, 12 bands, 289 irreducible k-points): 5 s on 4 vCPUs (Intel Xeon).", "Together these used 1.7 vCPU-hours."]}}